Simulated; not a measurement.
{"formula": "SrCu12", "space_group": "I4/mmm", "property": "plasma frequency and Fermi velocity", "method": {"name": "r²SCAN", "program": "The DFT code and BoltzTraP2 26.3.1", "known_error": "In our tests on 28 metals, its plasma frequencies missed the measured ones by 13% in the median and were mostly too high, most of all in the magnets Fe and FeSn, at 1.7 and 2.6 times the measured."}, "notes": ["BoltzTraP2 interpolated the bands from 2055 irreducible k-points. The sums over the Fermi surface are at 300 K, without spin–orbit coupling. The plasma frequency is Drude's, unscreened. All electrons are taken to have one mean free path λ, which isn't calculated. Correlations that make electrons heavier are left out."], "structure": {"cell": {"a": 8.518, "c": 4.808}, "sites": [["Sr", "2a", 0, 0, 0], ["Cu", "8f", 0.25, 0.25, 0.25], ["Cu", "8i", 0.3579, 0, 0], ["Cu", "8j", 0.2608, 0.5, 0]], "relaxed_in": "r²SCAN", "starting_structure": "a calculated one from the Alexandria database"}, "values": {"plasma_frequency_eV": 5.24, "rms_fermi_velocity_1e5_m_per_s": 6.96, "resistivity_times_mean_free_path_1e-16_ohm_m2": 13.5, "lowest_plasma_frequency_eV": 4.56, "highest_plasma_frequency_eV": 5.55, "resistivity_times_mean_free_path_along_best_axis_1e-16_ohm_m2": 12.4, "resistivity_times_mean_free_path_along_worst_axis_1e-16_ohm_m2": 16.1}, "ground_state": {"method": "r²SCAN", "program": "dft", "energy_above_hull_meV_per_atom": 38, "magnetic_order": "none"}, "notes_on_the_results": {"notes": ["The plasma frequency is 5.55 eV in the ab plane and 4.56 along c, with a root mean square of 5.24. On their own k-mesh, these sums have 0.29 states per eV and atom at the Fermi level.", "The resistivity times λ is 12.4 × 10⁻¹⁶ Ω m² in the ab plane and 16.1 along c, with a harmonic mean of 13.5."]}, "run_times": {"this_property": ["r²SCAN single point with band energies (13 atoms, 256 k-points, bands at 60 k-points): 20 s on 4 vCPUs (AMD EPYC).", "r²SCAN single point with band energies, 12 runs (13 atoms, 256 k-points): from 13 s (bands at 120 k-points) to 27 s (bands at 513 k-points) on 16 vCPUs, summing to 4.5 min.", "BoltzTraP2, band interpolation and Boltzmann transport, 5 runs (13 atoms, 6 bands): from 7 s (60 irreducible k-points) to 27 s (2,055 irreducible k-points) on 4 vCPUs (AMD EPYC), summing to 57 s.", "Together these used 77 vCPU-minutes."]}}